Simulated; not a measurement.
{"formula": "NpAl2", "space_group": "Fd-3m", "property": "Mössbauer parameters", "of": {"nucleus": "237Np"}, "method": {"name": "r²SCAN", "program": "dft", "known_error": "In our tests its isomer shifts missed 6 measured ones by 6 mm/s on average, of a range of 92."}, "notes": ["The parameters are for atoms at rest. They are calculated with harder PAW data than usual. Velocities are for the γ ray of 59.54 keV. The coupling is eQVzz, for the ground level's tabulated quadrupole moment Q of +3886 mb (Stone, IAEA, INDC(NDS)-0833, 2021).", "The isomer shift is against NpAl₂, from the density at the nucleus by a straight line that is fitted to the measured shifts of 6 sites. So few sites, of which only one is in a metal, make the known error itself unsure. The one of Np(VI) was missed by 16 mm/s when it was left out of the fit. We haven't compared this nucleus's calculated couplings with measured ones.", "Spin–orbit coupling is left out, which can move the gradients at and beside Np. In our tests it moved some heavy elements' by next to nothing, and Bi's in Bi₂Se₃ by over half.", "The gradients are those of the magnetic state, whose order, uneven filling of the orbitals or slight distortion can give a site a gradient or an asymmetry that the structure's symmetry forbids.", "The remaining notes are on the crystal's structure and ground state.", "A partly filled 5f shell has several states in r²SCAN, and a calculation can end in one that is up to 0.1 eV per atom above the lowest, with another gap and another ranking of the magnetic orders. In our tests, r²SCAN's volumes for metals with moments on uranium, plutonium or americium ran from 6% too small to 15% too large.", "The ground state's moments on neptunium are the spins alone, without the orbital moments that spin–orbit coupling brings. The real moments on neptunium, and their order, may be quite different, and in many such metals they vanish.", "DFT can miss strong correlation in the 5f bands of neptunium, so the real states at the Fermi level may be quite different.", "r²SCAN can give a metal moments that are too large, or that the real one lacks, and can choose the wrong order."], "caution": "The crystal's structure or ground state is in some doubt; see the notes after the results.", "structure": {"origin_choice": 2, "cell": {"a": 7.857}, "sites": [["Np", "8a", 0.125, 0.125, 0.125], ["Al", "16d", 0.5, 0.5, 0.5]], "relaxed_in": "r²SCAN", "starting_structure": "a calculated one from the Materials Project"}, "values": {"sites": {"Np": {"isomer_shift_mm_per_s": 1, "quadrupole_coupling_mm_per_s": null}}}, "ground_state": {"method": "r²SCAN", "program": "dft", "energy_above_hull_meV_per_atom": 0, "magnetic_order": "antiferromagnetic"}, "notes_on_the_results": {"notes": ["At Np the calculation gives a quadrupole coupling eQVzz of +6.02 mm/s, from Vzz = +3.08 along ⟨110⟩ and η = 0.84, with Vzz in 10²¹ V/m².", "No quadrupole coupling is given as a value, since the f shell may be partly filled, and this calculation can't be relied on for which of its orbitals are filled.", "No hyperfine field is given, since at Np it usually comes mostly from the 5f electrons' orbital moment, which needs spin–orbit coupling.", "The structure's symmetry would allow no gradient at Np, but the magnetic order, or a distortion too slight to be shown, breaks that symmetry.", "The remaining notes are on the crystal's structure and ground state.", "In its magnetic order, a distortion shifts atoms by up to 0.04 Å, which is averaged out in the structure that is given."]}, "run_times": {"this_property": ["r²SCAN single point with electric field gradients, 2 runs (12 atoms, spin-polarised, 800 eV cutoff): 2.4 min (392 k-points) and 2.8 min (768 k-points) on 16 vCPUs (AMD EPYC)."]}}